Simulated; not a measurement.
{"formula": "LaIr2", "space_group": "Fd-3m", "property": "relaxed structure and ground state", "method": {"name": "r²SCAN", "program": "dft", "spin_orbit_shift_from": {"band gap": "r²SCAN+SOC", "formation energy": "r²SCAN+SOC"}, "in_general": "The crystal is relaxed with density functional theory in a plane-wave PAW code, using r²SCAN, a meta-GGA functional, with spin. DFT starts from a learned potential's guess (PET-MAD or PET-OMat) where that lies near the starting structure, and from the starting structure too where the guess goes far. A few collinear magnetic orders are tried wherever a moment survives, and the relaxation keeps the starting symmetry unless such an order lowers it. All this is at 0 K, for perfectly ordered crystals, without zero-point energy, spin–orbit coupling, a Hubbard U or long-range dispersion forces."}, "structure": {"origin_choice": 2, "cell": {"a": 7.702}, "sites": [["La", "8a", 0.125, 0.125, 0.125], ["Ir", "16d", 0.5, 0.5, 0.5]], "relaxed_in": "r²SCAN", "starting_structure": "a measured one from the Crystallography Open Database", "before_relaxation": {"space_group": "Fd-3m", "origin_choice": 2, "cell": {"a": 7.686}, "sites": [["La", "8a", 0.125, 0.125, 0.125], ["Ir", "16d", 0.5, 0.5, 0.5]]}}, "values": {"volume_Å3_per_atom": 19.04, "density_g_per_cm3": 15.22, "formation_energy_eV_per_atom": -0.781, "cohesive_energy_eV_per_atom": 6.84, "band_gap_eV": 0.0, "formation_energy_with_spin_orbit_eV_per_atom": -0.775, "band_gap_with_spin_orbit_eV": 0.0, "magnetic_order": "none"}, "measured": ["Measured at an unlisted temperature: a = 7.686 Å (Compton and Matthias, Acta Crystallographica 12, 651, 1959; COD 2310884). The relaxed volume is 0.6% larger."], "notes_on_the_results": {"notes": ["Relaxed LaIr₂: space group Fd-3m, 6 atoms in the primitive cell, 19.04 Å³ per atom, 15.22 g/cm³", "Neighbours: La has 12 Ir at 3.19 Å and 4 La at 3.34 Å. Ir has 6 Ir at 2.72 Å and 6 La at 3.19 Å [icosahedron].", "Formation energy: −0.781 eV per atom, from double hcp La (space group P6_3/mmc) and fcc Ir (space group Fm-3m).", "Cohesive energy: 6.84 eV per atom, from free atoms. The elements' own are La 3.93, Ir 7.12. The calculated values leave out spin–orbit coupling, which lowers the cohesive energy of this crystal by 0.52 eV per atom, to 6.32. That estimate combines the change in its formation energy with those in the elements' own cohesive energies.", "Magnetism: no moments. No lower state came from starting with parallel spins.", "Band gap (r²SCAN): none, so it is a metal. The density of states at the Fermi level, averaged over about 0.1 eV, is 0.31 per eV per atom.", "In r²SCAN it is a metal with spin–orbit coupling and without it. The coupling raises the density of states at the Fermi level by 0.25 per eV per atom, to 0.56.", "In r²SCAN the coupling raises the formation energy by 0.006 eV per atom, to −0.775."]}, "run_times": {"this_calculation": ["r²SCAN single point, 5 runs (6 atoms): from 6 s (7×7×7 k-mesh, light settings) to 10 s (7×7×7 k-mesh, spin-polarised, light settings) on 4 vCPUs (AMD EPYC), summing to 44 s.", "r²SCAN relaxation (6 atoms, 7×7×7 k-mesh, 4 steps): 10 s on 4 vCPUs (AMD EPYC).", "r²SCAN single point with band energies (6 atoms, 7×7×7 k-mesh, bands at 72 k-points): 17 s on 4 vCPUs (AMD EPYC).", "r²SCAN single point with density of states (6 atoms, 6×6×6 k-mesh, 12×12×12 k-mesh for the density of states): 12 s on 4 vCPUs (AMD EPYC).", "r²SCAN+SOC single point with density of states (6 atoms, 6×6×6 k-mesh, 12×12×12 k-mesh for the density of states): 5 s on 16 vCPUs (AMD EPYC).", "Together these used 6.9 vCPU-minutes."]}}